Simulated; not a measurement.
{"formula": "LiCaSb", "space_group": "Pnma", "property": "refractive index and optical absorption", "method": {"name": "r²SCAN by independent particles, moved to HSE06's gap, without excitons, local fields, phonons or spin–orbit coupling", "program": "dft", "known_error": "In our tests on 54 crystals with direct gaps over 1.2 eV, it missed the refractive index measured below the gap by 3% on average, while Abbe numbers were about a quarter too high, and absorption near the edge was often only half the measured."}, "notes": ["If p, d or f levels of Sb form a band edge, spin–orbit coupling mixes them, which can brighten a weak or forbidden transition, though not one that parity forbids, and can shrink the spread between polarisations.", "The onsets share the error of HSE06's gap. In our tests on 150 semiconductors to which it gave 1 to 4 eV, HSE06 missed the measured gap by 0.3 eV on average, and was up to about 1 eV too narrow in ionic ones.", "The remaining notes are on the crystal's structure and ground state.", "With spin–orbit coupling a gap in r²SCAN is usually too narrow, so it needn't be nearer the real one than the gap without."], "caution": "Some of these results are doubtful; see the notes after them.", "values": {"refractive_index_at_long_wavelengths": 2.99, "electronic_permittivity": 8.95, "refractive_index_at_589_nm": 3.68, "refractive_index_at_589_nm_by_polarisation": {"along a": 3.67, "along b": 3.72, "along c": 3.65}, "birefringence_at_long_wavelengths": 0.023, "birefringence_at_589_nm": 0.07, "abbe_number": null, "onset_of_direct_absorption_at_1_per_μm_eV": 1.83, "onset_above_band_gap_eV": 0.61, "onset_of_direct_absorption_at_10_per_μm_eV": 2.45, "direct_absorption_at_589_nm_per_μm": 3.8, "efficiency_of_an_ideal_solar_cell_0.5_μm_thick_by_direct_absorption_percent": 17.3}, "structure": {"cell": {"a": 7.657, "b": 4.626, "c": 8.321}, "sites": [["Li", "4c", 0.1507, 0.25, 0.0721], ["Ca", "4c", 0.0106, 0.25, 0.7023], ["Sb", "4c", 0.2685, 0.25, 0.4002]], "relaxed_in": "r²SCAN", "starting_structure": "a calculated one from the Materials Project"}, "ground_state": {"method": "r²SCAN", "program": "dft", "energy_above_hull_meV_per_atom": 0, "magnetic_order": "none"}, "notes_on_the_results": {"notes": ["Every transition is moved up by 0.21 eV, which makes the least direct gap 1.22 eV, as in HSE06. That is also its band gap.", "The transition across r²SCAN's least direct gap, at Γ, is forbidden or nearly so: its Kane energy 2|p|²/m is under 0.01 eV. The first transition at that point whose mean Kane energy is 1 eV or more lies 0.58 eV higher.", "Direct absorption that is under 1 per μm, but can still matter in a thick piece, begins at the least direct gap of 1.22 eV.", "Some polarisation reaches 1 per μm at 1.80 eV, and at 2.16 eV all of them do, a spread of 0.35 eV. By axis, it is first reached at 1.80 eV along a, 1.96 eV along b and 2.16 eV along c.", "Up to 8 eV, the mean ε₂, smoothed, has a peak of 21 at 3.3 eV.", "Light of 589 nm lies above the direct gap, so the index there is the real part of a complex one, which we haven't tested and which can change fast with the wavelength. The mean index rises by 0.6673 from 656 to 486 nm, for an Abbe number of 4.0, which doesn't count, since the crystal absorbs at or near those wavelengths.", "Sunlight (AM1.5G) offers 38.9 mA/cm² above the band gap of 1.22 eV, of which a film 500 nm thick on a mirror, with no reflection at its front, absorbs 20.6. With only the radiative loss of a perfect absorber with that gap, a film's efficiency would be 17.3%.", "Spin–orbit coupling, which is left out, narrows the least direct gap by 0.16 eV, and may move the onsets by as much. The absorption at 589 nm could then be much stronger.", "The remaining notes are on the crystal's structure and ground state.", "Without spin–orbit coupling, a narrow gap in r²SCAN of a compound of Sb, Te, Hg or Tl can be too wide as well as too narrow."]}, "run_times": {"this_property": ["HSE06 single point with band energies (12 atoms, 54 k-points, bands at 3 k-points): 23 s on 16 vCPUs (AMD EPYC).", "r²SCAN single point with independent-particle optics, 2 runs (12 atoms, 60 k-points): 15 s (1 k-point for the optics, 39 empty bands) and 5.4 min (75 empty bands) on 4 vCPUs (AMD EPYC).", "Together these used 29 vCPU-minutes."]}}